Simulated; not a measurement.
{"formula": "BaInGaF6", "space_group": "P3m1", "property": "point defect", "of": {"defect": "Si on Ga's site"}, "method": {"name": "DD-RSH-CAM supercell at one k-point, with the atoms held where r²SCAN left them after a search in PBEsol, and corrected for its size", "program": "VASP 6.6.1, with our DFT code for the band gap and the permittivities, and pydefect 0.10.1 for the correction", "known_error": "Seventeen donors' levels were 0.19 eV from measured ones on average, but the six deeper than 0.1 eV were 0.4 off and the worst 1.7."}, "notes": ["Charges from +1 to −1 were calculated, in a supercell of 54 atoms whose images lie 9.9 Å apart. There, at one mean-value k-point, away from Γ, VASP relaxed eleven defect structures with PBEsol, and then, with r²SCAN, the best at each charge that the defect held. A relaxation stops, often at its first step in the second functional, once it is predicted to gain under 4 meV more in the first or 8 meV in the second, and that gain is counted. One that runs out of steps may have up to 50 meV left. The size correction (after Kumagai and Oba) uses a static permittivity of 19 to 29 by axis.", "Only the nearest neighbours are listed, so longer bonds may be left out.", "In our tests on seven alkali halides, DD-RSH-CAM's gap was within 0.45 eV of the measured one in five, and 0.8 and 1.3 eV too wide in the two fluorides. So this gap may be too wide, and levels may lie nearer one edge or both than is given.", "The remaining notes are on the crystal's structure and ground state.", "The gap of a halide in r²SCAN is typically 25 to 35% too narrow, by our tests."], "caution": "Some of these results are doubtful; see the notes after them.", "structure": {"cell": {"a": 5.736, "c": 4.709}, "sites": [["Ba", "1a", 0, 0, 0], ["In", "1b", "1/3", "2/3", 0.4682], ["Ga", "1c", "2/3", "1/3", 0.6732], ["F", "3d", 0.5093, 0.4907, 0.9032], ["F", "3d", 0.8302, 0.1698, 0.4653]], "relaxed_in": "r²SCAN", "starting_structure": "a calculated one from the Alexandria database"}, "values": {"host_band_gap_eV": 6.35, "stable_charges": [1, -1], "transition_levels": [{"charges": "+1/-1", "above_valence_band_eV": 4.98, "below_conduction_band_eV": 1.37}]}, "ground_state": {"method": "r²SCAN", "program": "our DFT code", "energy_above_hull_meV_per_atom": 43, "magnetic_order": "none"}, "notes_on_the_results": {"notes": ["VASP then ran DD-RSH-CAM on three of the defect's structures and on the perfect cell, with the atoms held. Those are the states that were stable in r²SCAN or might become so, and the hybrid hasn't tested any other charge. The valence-band top is the perfect cell's highest level, moved by r²SCAN's step from its k-point to the true top, and the gap of 6.4 eV is DD-RSH-CAM's by our DFT code. DD-RSH-CAM's share of exact exchange falls from 100% at short range to 34% at long range, which is the inverse of the crystal's electronic permittivity, and is half way between at 0.3 Å.", "As the Fermi level rises through the gap, the defect's charge goes from +1 to −1. (+1/−1) lies 4.98 eV above the valence-band top and 1.37 eV below the conduction-band bottom. It takes more than one electron at once (negative U), and there the charge 0 lies 0.17 eV higher.", "Counting from the valence-band top, the study from r²SCAN's energies, in HSE06's gap of 4.8 eV, has (+1/0) at 3.89 eV; (0/−1) at 4.00 eV. That puts (+1/0) 0.92 eV and (0/−1) 0.81 eV below HSE06's conduction-band bottom.", "At a charge of +1, it has 6 F at 1.70 Å, where Ga had 6 F at 1.90 Å. At a charge of −1, it has 3 F at 1.70 to 1.74 Å, where Ga had 6 F at 1.90 Å (of which 3 F are now 2.34 to 2.75 Å away), and 2 F atoms have moved 0.7 to 0.9 Å away from the defect's site.", "At a charge of −1, DD-RSH-CAM leaves a force of 1.1 eV/Å, net of any in the perfect cell, on an atom, so that state might gain up to some tenths of an eV by relaxing."]}, "run_times": {"this_property": ["Our DFT code, r²SCAN DFPT permittivity and Born charges with their ground state (9 atoms, 80 k-points, further k-points of its own for the field's response): 17 s on 4 vCPUs (AMD EPYC).", "Our DFT code, RPA@r²SCAN dielectric matrix at one q-point with its ground state (9 atoms, 9 k-points, 1,204 empty bands, 150 eV screening cutoff): 34 s on 16 vCPUs (Intel Xeon).", "Our DFT code, DD-RSH-CAM single point (9 atoms, 48 k-points): 25 s on 16 vCPUs (Intel Xeon).", "Our DFT code, r²SCAN single point (9 atoms, 80 k-points): 8 s on 4 vCPUs (Intel Xeon).", "Our DFT code, HSE06 single point (9 atoms, 48 k-points): 15 s on 16 vCPUs (Intel Xeon).", "Our DFT code, r²SCAN single point with band energies (9 atoms, 150 k-points, bands at 4 k-points): 9 s on 4 vCPUs (Intel Xeon).", "Our DFT code, r²SCAN DFPT Γ-point phonons, permittivity and Born charges with their ground state (9 atoms, 80 k-points, further k-points of its own for the field's response): 34 s on 16 vCPUs (Intel Xeon).", "pydefect, finite-size charge corrections, 12 runs: 2 to 3 s each on 4 vCPUs, summing to 26 s.", "Its runs, timed or not, include those on the perfect crystal, and the semilocal search for the defect's structures."]}}